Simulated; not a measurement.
{"subject": "Segregation of Mo in place of Al to the Σ3 (111)[1-10] symmetric tilt boundary of RhAl (CsCl type)", "series": ["Guests in place of Al at the Σ3 (111)[1-10] symmetric tilt boundary of RhAl (CsCl type), in which the guest changes", "Mo in place of Al at the grain boundaries of RhAl (CsCl type), in which the boundary changes"], "method": "Plane-wave PAW r²SCAN, at a cutoff of 450 eV, with no spin–orbit coupling, zero-point energy or entropy. The periodic cell has 112 sites and one guest for every 0.61 nm² of the boundary, 8.4 Å from its images. Its size is fixed, and its second boundary, whose atoms are held, is 12.4 Å away. The learned potential PET-MAD proposed forms at the boundary from 24 starts. r²SCAN relaxed 2 of those forms, mostly the likeliest to be lowest. The perfect crystal, in a cell of 128 sites, was searched likewise. Throughout, the perfect crystal included, the guest replaces one Al atom. It may prefer another sort of site, which isn't compared here. A guest beside a vacancy wasn't tried, and a large one may lie lower there. Relaxations ran to 0.015 eV/Å, looser than the program's default, on 6 k-points with a Gaussian smearing of 0.25 eV. Each energy is a single point on 39 k-points, at a smearing of 0.15 eV, with a search for lower electronic states, extrapolated to no smearing. In those the program solves a few k-points and interpolates to the rest, which isn't its default, and the search's trials take a coarser mesh. The other cells' meshes are about as dense. The other methods are such single points on r²SCAN's lowest structures, scaled to their own volume of RhAl: PBEsol (360 eV, lengths × 0.9977) and RPBE (360 eV, lengths × 1.0142). Neighbours are an element's atoms up to 1.25 times as far as its nearest. A Bader charge is left out where the program warned that the basins are ill-defined. A segregation energy is a form's energy less that of the guest's lowest form in the perfect crystal, so a negative one means that the boundary binds it. Whether the guest would dissolve or precipitate isn't tested.", "known_errors": "In our tests on 6 cases in conducting compounds, twice the area moved the lowest segregation energy by 0.03 eV on average (3% of the mean size, and at most 0.05 eV), and the change in the work of separation by 0.02 eV on average (2% of the mean size, and at most 0.03 eV). Harder searches on other potentials found a form over 0.05 eV lower, in the bulk or at the boundary, in 1 of 20 random cases, and on the faces in 1 of 20. The wider cells were of NiAl, RuAl and TiN, the searches were in those, ZrN and TaN, and neither had a silicide or an antisite.", "lab_check": "Too few measurements could be compared to pass or fail our segregation energies in conducting compounds. Against the only one, a loosely measured free energy in NiAl, r²SCAN bound the guest too strongly, by 438% of the measured size.", "clean_boundary": {"method": "r²SCAN", "crystal": "CsCl type", "sigma": 3, "disorientation_deg": 60.0, "energy_J_m2": 1.667, "excess_volume_A": 0.4, "work_of_separation_J_m2": 3.26, "roomiest_hole_radius_A": 2.08, "roomiest_hole_radius_in_the_bulk_A": 1.67, "repeat_in_coincidence_cells": 1, "found_by": "A search of 989 trials on interatomic potentials, ranked by the learned PET-MAD, varied the grains' slide, the boundary's number of atoms and its repeat, at the crystal's composition. r²SCAN relaxed the lowest candidates, and this is the lowest of those that ended soundly, or the simplest that ties with it."}, "in_the_perfect_crystal": [{"form": "in place of Al", "r²SCAN": {"site_without_the_guest": {"neighbours": "8 Rh at a mean 2.58 Å and 6 Al at a mean 2.98 Å", "Voronoi_volume_A3": 13.2}, "guest_to_neighbours_A": {"Rh": [2.63, 2.63, 2.63, 2.63, 2.63, 2.63, 2.63, 2.63], "Al": [2.97, 2.97, 2.97, 2.97, 2.97, 2.97]}, "guest_Voronoi_volume_A3": 13.8, "largest_move_of_the_host_A": 0.05, "guest_Bader_charge_e": 0.71, "guest_Hirshfeld_moment_muB": 1.49}, "PBEsol": {"guest_Hirshfeld_moment_muB": 1.04}, "RPBE": {"guest_Hirshfeld_moment_muB": 1.27}}], "at_the_boundary": [{"form": "in place of Al, 2.7 Å from the plane (the tightest site)", "such_places_per_nm2": 13.02, "r²SCAN": {"site_without_the_guest": {"neighbours": "8 Rh at a mean 2.61 Å and 6 Al at a mean 2.93 Å", "Voronoi_volume_A3": 13.3}, "guest_to_neighbours_A": {"Rh": [2.59, 2.59, 2.59, 2.67, 2.67, 2.67, 2.71, 2.72], "Al": [2.83, 2.83, 2.83, 3.03, 3.03, 3.04]}, "guest_Voronoi_volume_A3": 13.8, "largest_move_of_the_host_A": 0.06, "guest_Hirshfeld_moment_muB": 1.32, "segregation_energy_eV": -0.27}, "PBEsol": {"guest_Hirshfeld_moment_muB": 0.79}, "RPBE": {"guest_Hirshfeld_moment_muB": 1.03}}, {"form": "in place of Al, 1.2 Å from the plane (the roomiest site)", "such_places_per_nm2": 13.02, "r²SCAN": {"site_without_the_guest": {"neighbours": "4 Al at a mean 2.75 Å and 7 Rh at a mean 2.60 Å", "Voronoi_volume_A3": 13.6}, "guest_to_neighbours_A": {"Al": [2.42, 2.95, 2.95, 2.95], "Rh": [2.57, 2.57, 2.57, 2.6, 2.7, 2.7, 2.7]}, "guest_Voronoi_volume_A3": 14.2, "largest_move_of_the_host_A": 0.11, "guest_Hirshfeld_moment_muB": 0.0, "segregation_energy_eV": -0.21}}], "lowest_form": {"segregation_energy_eV": {"r²SCAN": -0.27, "PBEsol": -0.33, "RPBE": -0.28}, "agreement": "The methods agree on the sign. In r²SCAN, PBEsol and RPBE the boundary binds the guest. They span 0.06 eV, or 18% of the largest."}, "cohesion": {"method": "The cell is parted at a weak cut, though not the weakest, by 13 Å of vacuum, with a dipole correction, and relaxed. The change in the work of separation is the guest's energy on the faces less that in its lowest form at the boundary (Rice and Wang's measure), so a positive one strengthens it and a negative one embrittles it. This is ideal brittle parting, with no plasticity, and it matters only as far as the guest gathers there. r²SCAN relaxed 3 of the potential's forms on the faces.", "lab_check": "Too few measurements could be compared to pass or fail our changes to cohesion in conducting compounds. r²SCAN had the right sign for 0 of 2 guests that mechanical tests find to strengthen NiAl's boundaries, or for 2 of 2 with the guest left where the cut finds it. No other compound was checked.", "doubts": ["Some of these results are doubtful; see the notes after them."], "with_the_guest_in_its_lowest_form_on_or_just_under_either_face": {"form": "in place of Al, 1.3 Å beneath the outermost plane of a face that ends in Al", "r²SCAN": {"site_without_the_guest": {"neighbours": "7 Rh at a mean 2.61 Å and 6 Al at a mean 2.96 Å", "Voronoi_volume_A3": 14.9}, "guest_to_neighbours_A": {"Rh": [2.51, 2.51, 2.51, 2.74, 2.74, 2.74, 2.87], "Al": [2.82, 2.82, 2.82, 3.18, 3.18, 3.18]}, "guest_Voronoi_volume_A3": 16.0, "largest_move_of_the_host_A": 0.07, "guest_Bader_charge_e": 0.74, "guest_Hirshfeld_moment_muB": 0.0, "change_in_work_function_eV": -0.36, "segregation_energy_eV": -1.7}, "PBEsol": {"guest_Hirshfeld_moment_muB": 0.0}, "RPBE": {"guest_Hirshfeld_moment_muB": 0.0}, "change_in_work_of_separation_eV_per_guest": {"r²SCAN": -1.44, "PBEsol": -1.46, "RPBE": -1.3}, "at_this_coverage": {"r²SCAN": {"J_m2": -0.38, "percent_of_the_clean_work": -11.5}}, "agreement": "The methods agree on the sign. In r²SCAN, PBEsol and RPBE it lowers the work of this parting, which may not be the easiest. They span 0.16 eV, or 11% of the largest."}, "with_the_guest_left_where_that_cut_finds_it": "the same form", "notes_on_the_results": {"doubts": ["So its faces are metastable, and the value of a guest that disturbs them is unsure by up to about 0.3 eV."]}}, "structure": {"about": "The lowest form at the boundary, relaxed in r²SCAN, in Å, from the guest outwards. The boundary is normal to z.", "cell": [[8.425, 0.0, 0.0], [4.212, 7.296, 0.0], [0.0, 0.0, 24.867]], "atoms": "Mo 0.00 0.00 0.00; Rh 0.00 2.48 0.74; Rh -2.15 -1.24 0.74; Rh 2.15 -1.24 0.74; Rh -2.13 1.23 -1.03; Rh 2.13 1.23 -1.03; Rh 0.00 -2.46 -1.02; Rh 0.00 0.00 -2.71; Rh 0.00 0.00 2.72; Al -2.11 1.22 1.44; Al 2.11 1.22 1.44; Al 0.00 -2.44 1.45; Al -2.10 -1.21 -1.82; Al 2.10 -1.21 -1.82; Al 0.00 2.43 -1.82; Al 2.11 3.65 -0.05; Al 4.21 0.00 -0.05; Al 0.00 -2.43 -3.56; Al -2.10 1.22 -3.56; Al 2.11 1.22 -3.56; Al 2.11 1.22 3.90; Al -2.11 1.22 3.90; Al 0.00 -2.44 3.90; Rh 4.21 2.43 0.73; Rh -4.21 -2.43 -1.02; Rh 4.21 0.01 2.69; Rh 2.11 3.65 2.69; Rh -2.11 -3.65 -2.71; Rh -4.21 0.00 -2.71; Rh -2.11 -1.21 -4.42; Rh 2.11 -1.21 -4.42; Rh 0.00 2.44 -4.42; Al -4.21 -2.43 1.47; Al 4.21 2.43 -1.85; Rh 0.00 2.42 4.61; Rh 2.10 -1.22 4.61; Rh -2.10 -1.22 4.61; Al 0.00 0.00 -5.31; Al 0.00 0.00 5.41; Al -4.21 -2.43 -3.56; Al -4.21 -2.43 3.91; Rh 0.00 -2.43 -6.10; Rh -2.11 1.22 -6.10; Rh 2.11 1.22 -6.10; Rh 4.21 2.43 -4.42; Rh 4.21 2.43 4.62; Al -2.11 -3.64 -5.30; Al 2.11 -3.64 -5.30; Al 4.21 0.00 -5.30; Rh 2.11 1.22 6.35; Rh -2.11 1.22 6.35; Rh 0.00 -2.44 6.35; Al 2.10 3.65 5.38; Al -2.10 3.65 5.38; Al -4.21 0.00 5.38; Al 6.32 3.65 -0.05; Al -2.11 -1.21 -7.07; Al 2.11 -1.21 -7.07; Al 0.00 2.44 -7.07; Al 0.00 2.43 7.15; Al 2.11 -1.22 7.15; Al -2.11 -1.22 7.15; Rh 6.31 3.65 2.69; Rh -6.32 -3.65 -2.71; Rh -4.21 -2.43 -6.10; Rh 0.00 0.00 -7.84; Rh -4.21 -2.43 6.35; Rh 0.00 0.00 8.03; Al 4.21 2.44 -7.07; Al 4.21 2.43 7.16; Al 0.00 -2.43 -8.55; Al 2.11 1.22 -8.55; Al -2.11 1.22 -8.55; Rh -2.11 -3.64 -7.84; Rh 2.11 -3.64 -7.84; Rh 4.21 0.00 -7.84; Rh 2.11 3.65 8.03; Rh -2.11 3.65 8.03; Rh -4.21 0.00 8.03; Al 0.00 -2.43 8.89; Al -2.11 1.22 8.89; Al 2.11 1.22 8.89; Al -4.21 -2.43 -8.55; Rh -2.11 -1.21 9.74; Rh 2.11 -1.21 9.74; Rh 0.00 2.43 9.74; Rh 2.11 -1.21 -9.77; Rh -2.11 -1.21 -9.77; Rh 0.00 2.44 -9.77; Al -4.21 -2.43 8.89; Al 0.00 0.00 10.62; Rh 4.21 2.43 9.74; Rh 4.21 2.44 -9.77; Al 0.00 -2.43 -11.00; Al 2.11 1.22 -11.00; Al -2.11 1.22 -11.00; Al -2.11 -3.65 10.62; Al 2.11 -3.65 10.62; Al 4.21 0.00 10.62; Rh 0.00 -2.43 11.42; Rh -2.11 1.22 11.42; Rh 2.11 1.22 11.42; Rh 0.00 0.00 -11.71; Al -4.21 -2.43 -11.00; Rh -4.21 -2.43 11.42; Rh -2.11 -3.64 -11.71; Rh 2.11 -3.64 -11.71; Rh 4.21 0.00 -11.71; Al -2.11 -1.21 12.39; Al 2.11 -1.21 12.39; Al 0.00 2.44 12.39; Al 4.21 2.44 12.39"}, "run_times": ["relaxations with the learned potential PET-MAD, which propose the guest's sites, 3 runs (112 to 128 atoms): 59 to 90 s each on 16 vCPUs (AMD EPYC, Intel Xeon).", "r²SCAN relaxation, 13 runs (112 to 128 atoms): 104 to 791 s each on 8 vCPUs (AMD EPYC, AMD EPYC 9755, Intel Xeon).", "r²SCAN single point, with a search for lower electronic states, in the DFT code, 3 runs (112 to 128 atoms): 32 to 51 s each on one H100.", "r²SCAN single point, with a search for lower electronic states, in the DFT code, 3 runs (112 to 128 atoms): 397 to 737 s each on 16 vCPUs (Intel Xeon).", "PBEsol stresses of the perfect crystal, for its lattice, in the DFT code (2 atoms): 10 s on 16 vCPUs (AMD EPYC).", "PBEsol single point, with a search for lower electronic states, in the DFT code, 3 runs (112 to 128 atoms): 18 to 21 s each on one H100.", "RPBE stresses of the perfect crystal, for its lattice, in the DFT code (2 atoms): 8 s on 16 vCPUs (AMD EPYC).", "RPBE single point, with a search for lower electronic states, in the DFT code, 2 runs (112 to 128 atoms): 19 to 25 s each on one H100.", "RPBE single point, with a search for lower electronic states, in the DFT code (128 atoms): 17 s on one H200.", "r²SCAN single point, with a search for lower electronic states, in the DFT code, 2 runs (112 atoms): 612 to 775 s each on 8 vCPUs (AMD EPYC, Intel Xeon).", "r²SCAN single point, with a search for lower electronic states, in the DFT code, in which at least one calculation stopped for want of memory (112 atoms): 727 s on 8 vCPUs (AMD EPYC).", "PBEsol single point, with a search for lower electronic states, in the DFT code, 3 runs (112 atoms): 294 to 639 s each on 8 vCPUs (AMD EPYC, Intel Xeon).", "RPBE single point, with a search for lower electronic states, in the DFT code, 3 runs (112 atoms): 403 to 2,090 s each on 8 vCPUs (AMD EPYC, Intel Xeon).", "r²SCAN single point, with a search for lower electronic states, in the DFT code (112 atoms): 47 s on one H200."]}